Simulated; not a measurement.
{"formula": "Mg2MoRh3", "space_group": "P4/mmm", "property": "relaxed structure and formation energy", "method": {"name": "r²SCAN", "program": "dft", "known_error": "On alloys and other crystals with few anions or none in our tests, it missed measured formation enthalpies by 0.05 eV per atom and volumes by 1.5% on average. Its competing phases and elements may have used any of our builds. Put on one zero, their energies agreed within 0.13 meV per atom in nine of ten, but about one magnetic run in fifty ended in another state."}, "notes": ["A learned potential took the relaxation's first steps, and DFT finished it. No distortion of lower symmetry was looked for, except any that an order of spins or orbitals brings, so the crystal may be unstable against one.", "The hull is built from a list of measured and predicted phases of these elements, in the same method. Most of those were relaxed by a learned potential and then loosely by DFT, which in a few left the potential's cell as it was.", "In our tests the cohesive energies of 22 transition metals missed by 0.4 eV per atom on average, and a compound carries its elements' errors in proportion.", "The states at the Fermi level are averaged over about 0.1 eV.", "A label such as Rh1 counts that element's sites, in the structure's order.", "The formation energy is relative to hcp Mg, bcc Mo and fcc Rh.", "Our list of phases has no other structure of this formula, so none was compared."], "values": {"formation_energy_eV_per_atom": -0.352, "energy_above_hull_meV_per_atom": 69, "cohesive_energy_eV_per_atom": 4.58, "band_gap_eV": 0.0, "states_at_fermi_level_per_eV_per_atom": 0.66, "unenhanced_sommerfeld_coefficient_mJ_per_K2_per_mol_of_atoms": 1.55, "density_g_per_cm3": 8.58, "volume_Å3_per_atom": 14.62, "magnetic_order": "none", "dimensions_of_bonding": 3, "is_polar": false, "nearest_neighbours_Å": {"Mg–Rh": 2.64, "Mo–Rh": 2.69}, "neighbours": {"Mg": "8 Rh (4 at 2.64 and 4 at 2.71 Å) and 4 Mg at 2.93 Å", "Mo": "8 Rh at 2.69 Å and 4 Mo at 2.93 Å [cuboctahedron]", "Rh1": "8 Mg at 2.64 Å and 4 Rh at 2.93 Å [distorted cuboctahedron]", "Rh2": "4 Mo at 2.69 Å, 4 Mg at 2.71 Å and 4 Rh at 2.93 Å [cuboctahedron]"}, "shortest_distances_of_other_pairs_Å": {"Mg–Mo": 3.46}, "lowest_mixture_of_other_formulas": [{"formula": "Mg5MoRh6", "space_group": "Immm", "share_of_atoms": 0.8, "formation_energy_eV_per_atom": -0.477, "structure_is_by_analogy": true}, {"formula": "MoRh2", "space_group": "Pnma", "share_of_atoms": 0.15, "formation_energy_eV_per_atom": -0.256, "structure_is_from": "Alexandria"}, {"formula": "Mo", "share_of_atoms": 0.05}], "energy_above_that_mixture_meV_per_atom": 69}, "structure": {"cell": {"a": 2.934, "c": 10.194}, "sites": [["Mg", "2g", 0, 0, 0.3393], ["Mo", "1a", 0, 0, 0], ["Rh", "1d", 0.5, 0.5, 0.5], ["Rh", "2h", 0.5, 0.5, 0.168]], "relaxed_in": "r²SCAN", "before_relaxation": {"source": "a calculated one from the Alexandria database", "space_group": "P4/mmm", "cell": {"a": 2.939, "c": 10.451}, "sites": [["Mg", "2g", 0, 0, 0.3377], ["Mo", "1a", 0, 0, 0], ["Rh", "1d", 0.5, 0.5, 0.5], ["Rh", "2h", 0.5, 0.5, 0.1664]]}}, "notes_on_the_results": {"notes": ["No lower state came from starting with parallel or opposed spins."]}, "run_times": {"relaxation_and_ground_state": ["The learned potential PET-MAD, first guess at the structure, which DFT may not use (6 atoms): 21 s on 4 vCPUs (AMD EPYC).", "r²SCAN single point, 11 runs: from 6 s (6 atoms, 392 k-points, light settings) to 23 s (12 atoms, 200 k-points, spin-polarised, light settings) on 4 vCPUs (AMD EPYC), summing to 2.3 min.", "r²SCAN relaxation (6 atoms, 486 k-points, 6 steps): 15 s on 4 vCPUs (AMD EPYC).", "r²SCAN relaxation (6 atoms, 972 k-points, 6 steps): 8 s on 16 vCPUs (AMD EPYC).", "r²SCAN single point with band energies (6 atoms, 484 k-points, bands at 241 k-points): 14 s on 4 vCPUs (AMD EPYC).", "Together these used 15 vCPU-minutes."]}}